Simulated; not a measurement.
{"formula": "K4Sb3", "space_group": "Cmcm", "property": "Mössbauer parameters", "of": {"nucleus": "121Sb"}, "method": {"name": "r²SCAN+rVV10", "program": "dft", "known_error": "In our tests its isomer shifts missed 16 measured ones by 0.5 mm/s on average, and its quadrupole couplings missed 83 measured ones of various elements, three of them Sb's, by 10% in the median."}, "notes": ["The parameters are for atoms at rest. Velocities are for the γ ray of 37.13 keV. The coupling is eQVzz, for the ground level's tabulated quadrupole moment Q of −543 mb (Stone, IAEA, INDC(NDS)-0833, 2021). A site's number counts its element's sites in the structure's order.", "The isomer shift is against InSb, from the density at the nucleus by a straight line that is fitted to the measured shifts of 16 sites. In our tests that line put InSb itself at +0.47 mm/s, and not at zero. How well it ranks similar crystals hasn't been tested.", "Spin–orbit coupling is left out, which can move the gradients at and beside Sb. In our tests it moved some heavy elements' by next to nothing, and Bi's in Bi₂Se₃ by over half."], "values": {"sites": {"Sb1": {"isomer_shift_mm_per_s": -0.46, "quadrupole_coupling_mm_per_s": -8.46, "Vzz_1e21_V_per_m2": 19.3, "asymmetry": 0.56, "Vzz_axis": "along c"}, "Sb2": {"isomer_shift_mm_per_s": 0.12, "quadrupole_coupling_mm_per_s": -14.01, "Vzz_1e21_V_per_m2": 32.0, "asymmetry": 0.6, "Vzz_axis": "towards a neighbouring Sb"}}, "mean_isomer_shift_mm_per_s": -0.07}, "structure": {"cell": {"a": 5.361, "b": 12.256, "c": 16.746}, "sites": [["K", "4a", 0, 0, 0], ["K", "4c", 0, 0.029, 0.25], ["K", "8f", 0, 0.3058, 0.1063], ["Sb", "4c", 0, 0.7338, 0.25], ["Sb", "8f", 0, 0.3923, 0.6111]], "relaxed_in": "r²SCAN+rVV10", "starting_structure": "a guess, made by putting other elements into another crystal's structure, and relaxing or resizing it with learned potentials"}, "ground_state": {"method": "r²SCAN+rVV10", "program": "dft", "energy_above_hull_meV_per_atom": 11, "magnetic_order": "none"}, "notes_on_the_results": {"notes": ["By Löwdin's projections, Sb1's valence shell holds 1.71 s and 3.69 p electrons, of which the p orbital along the axis of Vzz holds 0.98 electrons, and the two across it 1.35 each on average; Sb2's valence shell holds 1.74 s and 4.22 p electrons, of which the p orbital along the axis of Vzz holds 1.04 electrons, and the two across it 1.59 each on average. These counts move charge from anions to cations, so they compare only between sites with like neighbours, and to about 0.03 electron. In our tests such counts followed large changes of a gradient, but not always those of about 10%. In a few test crystals an s electron was worth about −19 mm/s of shift, and a p electron +1."]}, "run_times": {"this_property": ["r²SCAN+rVV10 single point with electric field gradients, 2 runs (14 atoms): 8 s (160 k-points) and 31 s (384 k-points) on 16 vCPUs.", "r²SCAN+rVV10 single point (14 atoms, 160 k-points): 23 s on 16 vCPUs (Intel Xeon).", "Together these used 17 vCPU-minutes."]}}